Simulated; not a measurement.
{"formula": "SnP4O11", "space_group": "Cmce", "property": "surface energy and band edges", "of": {"face": "(0 1 0)", "termination": "Sn, with 2 O at 0.59 Å beneath it as cut"}, "method": {"name": "r²SCAN on a slab, with HSE06 for the band edges that are marked so", "program": "dft", "known_error": "In our tests on ten faces, ionisation energies were on average 0.4 eV off in HSE06 and 0.8 in r²SCAN, and up to 1.1 and 1.7 too low (MgO), and seven faces' affinities 0.3 and 0.4 eV off on average, and up to 0.9 and 1.2; the surface energy is untested."}, "notes": ["The band edges are the crystal's own, and leave out the face's states in the gap.", "The cut breaks 5.0 Sn–O (2.37 Å) bonds per nm², besides 2.5 Sn–O (2.87 Å) contacts, for the two new faces together.", "The slab is bare and stoichiometric. A learned potential (PET-OMat) chose its cut and starting positions, from which r²SCAN relaxed it, with its middle held. A reconstruction may have been missed.", "The values leave out spin–orbit coupling.", "The remaining notes are on the crystal's structure and ground state.", "The gap in r²SCAN is typically 20 to 30% too narrow, by our tests."], "values": {"surface_energy_J_per_m2": 0.22, "ionisation_energy_eV": 7.07, "electron_affinity_eV": 2.04, "ionisation_energy_hse06_eV": 7.56, "electron_affinity_hse06_eV": 1.73, "gap_at_face_eV": 4.44, "empty_surface_states_below_conduction_bottom_eV": 0.59, "tensile_surface_stress_averaged_over_directions_N_per_m": 0.3, "outer_atoms_move_out_from_slab_middle_A": {"Sn": -0.43}}, "structure": {"cell": {"a": 13.176, "b": 12.466, "c": 12.106}, "sites": [["Sn", "8f", 0, 0.2175, 0.0155], ["P", "8d", 0.2041, 0, 0], ["P", "8f", 0, 0.0601, 0.2708], ["P", "16g", 0.1642, 0.0837, 0.6718], ["O", "8e", 0.25, 0.3689, 0.25], ["O", "8f", 0, 0.0887, 0.3881], ["O", "8f", 0, 0.139, 0.1794], ["O", "16g", 0.095, 0.0215, 0.7555], ["O", "16g", 0.1159, 0.1703, 0.6101], ["O", "16g", 0.1524, 0.1046, 0.9951], ["O", "16g", 0.2157, 0.0074, 0.3967]], "relaxed_in": "r²SCAN", "starting_structure": "a calculated one from the Materials Project", "slab": {"atoms": 192, "thickness_A": 18.7, "surface_cell": {"a": 12.11, "b": 13.18, "gamma": 90.0}}}, "ground_state": {"method": "r²SCAN", "program": "dft", "energy_above_hull_meV_per_atom": 25, "magnetic_order": "none"}, "notes_on_the_results": {"notes": ["The remaining notes are on the crystal's structure and ground state.", "The crystal's relaxation began in space group P2_1/c with 64 atoms in the primitive cell, and ended within 0.03 Å of the higher symmetry of space group Cmce."]}, "run_times": {"this_property": ["The learned potential PET-OMat, first guess at the structure, which DFT may not use (64 atoms): 35 s on 4 vCPUs (AMD EPYC).", "The learned potential PET-OMat, screening and relaxations of candidate slabs, 4 runs: from 4.4 min (at most 128 atoms, 1 face) to 23 min (at most 200 atoms, 6 faces) on 16 vCPUs (AMD EPYC), summing to 53 min.", "r²SCAN relaxation in a fixed cell, 5 runs (4 k-points, cell with vacuum): from 76 s (192 atoms, 8 steps) to 7.5 min (192 atoms, 12 steps) on 16 vCPUs, summing to 18 min.", "r²SCAN single point, 10 runs: from 9 s (64 atoms, 18 k-points) to 2.1 min (192 atoms, 4 k-points, cell with vacuum) on 16 vCPUs, summing to 9.2 min.", "r²SCAN single point with band energies, 4 runs: from 12 s (64 atoms, 8 k-points, bands at 1 k-point) to 6.5 min (192 atoms, 6 k-points, bands at 14 k-points, cell with vacuum) on 16 vCPUs, summing to 8.9 min.", "HSE06 single point with band energies (64 atoms, 8 k-points, bands at 1 k-point): 24 s on 32 vCPUs (AMD EPYC).", "HSE06 single point, 2 runs (128 atoms, cell with vacuum): 83 s (1 k-point) and 94 s (2 k-points) on 16 vCPUs.", "Together these used 25 vCPU-hours.", "These runs were for 3 cuts of its faces together."]}}